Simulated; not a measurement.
{"material": "amorphous Zn₃₃Ga₃₀In₂₃Al₁₄ oxide", "nominal_atomic_percent": {"Al": 6.0, "Ga": 12.85, "In": 9.85, "O": 57.17, "Zn": 14.13}, "how_its_cells_were_made": "The learned potential PET-MAD-S 1.6 cooled 6 melts of about 99 atoms (starting temperature 3000 to 3700 K) at 65 to 82 K/ps, with its pressure corrected to DFT's, to 45% of their starting temperature, and then to 300 K in a few ps. VASP, in r²SCAN+rVV10 without spin, then relaxed each glass's atoms and volume at 0 K. Springs kept the hot anions from pairing. So fast a quench leaves more disorder than a real glass has, and the composition may really crystallise or unmix.", "cell": "Number 5 of 6. One cell's values scatter about the glass's.", "atoms_in_the_cell": {"Al": 6, "Ga": 12, "In": 10, "O": 56, "Zn": 14}, "structure": {"method": "A learned potential's quench, last relaxed in r²SCAN+rVV10 by our DFT code.", "cubic_cell_side_angstrom": 10.629, "positions_angstrom": {"Al": [[3.15, 0.54, 3.57], [1.7, 9.54, 1.36], [7.55, 3.16, 4.18], [10.5, 2.84, 1.75], [3.35, 10.58, 8.63], [2.71, 3.28, 2.05]], "Ga": [[5.58, 9.23, 9.17], [9.63, 10.49, 1.1], [1.62, 2.25, 9.81], [0.69, 5.21, 3.64], [9.02, 1.59, 6.34], [4.64, 2.02, 10.61], [6.57, 0.64, 4.35], [9.4, 3.39, 9.68], [3.82, 4.04, 8.01], [0.65, 8.47, 4.29], [2.01, 10.27, 6.36], [6.41, 4.43, 9.81]], "In": [[2.56, 6.67, 6.09], [8.25, 8.93, 6.74], [8.83, 6.27, 4.83], [10.3, 10.47, 8.86], [4.19, 3.57, 4.85], [5.32, 9.85, 1.94], [9.71, 6.59, 8.47], [2.7, 7.0, 9.48], [3.04, 6.63, 2.18], [0.77, 4.23, 7.03]], "O": [[3.89, 6.17, 0.29], [0.13, 3.35, 3.39], [6.33, 8.43, 7.76], [0.11, 5.47, 5.41], [6.62, 5.39, 0.75], [4.27, 3.23, 1.33], [1.49, 2.49, 1.05], [5.89, 1.03, 0.87], [1.81, 0.44, 4.75], [2.62, 4.57, 5.92], [1.2, 6.47, 8.08], [7.63, 2.99, 10.15], [4.76, 7.85, 2.41], [3.16, 1.22, 9.85], [9.39, 1.49, 1.8], [5.49, 0.44, 8.85], [1.78, 6.94, 3.91], [5.92, 2.42, 4.29], [9.92, 4.06, 0.65], [6.64, 10.41, 6.0], [0.74, 9.49, 2.8], [9.09, 8.8, 1.5], [9.88, 6.08, 2.76], [9.56, 4.47, 8.19], [0.64, 10.32, 0.2], [4.63, 2.93, 6.77], [7.31, 7.07, 3.64], [8.42, 6.86, 6.79], [2.1, 3.6, 8.62], [3.89, 5.93, 7.95], [4.61, 7.4, 5.72], [8.33, 1.64, 4.63], [9.48, 8.44, 4.75], [8.53, 0.04, 10.15], [10.51, 1.97, 9.31], [2.97, 2.34, 3.54], [1.62, 10.62, 8.11], [0.04, 2.44, 6.28], [6.72, 5.3, 8.28], [2.04, 4.84, 2.39], [1.7, 7.8, 0.81], [4.69, 10.5, 4.09], [4.67, 5.15, 3.55], [9.52, 10.57, 6.89], [7.56, 3.62, 2.49], [7.81, 4.45, 5.27], [6.28, 8.7, 0.16], [4.96, 3.39, 9.39], [3.81, 10.5, 6.88], [1.58, 8.55, 5.93], [3.71, 8.96, 9.3], [9.14, 6.61, 10.52], [7.64, 2.17, 7.47], [7.14, 10.32, 2.89], [9.31, 8.62, 8.68], [3.15, 10.41, 1.93]], "Zn": [[7.31, 1.22, 9.27], [5.5, 6.87, 4.05], [5.71, 4.29, 2.16], [8.22, 8.45, 10.36], [8.55, 5.28, 1.43], [5.57, 6.99, 0.77], [7.51, 1.92, 1.44], [5.72, 1.36, 7.04], [4.99, 9.29, 5.88], [5.67, 6.65, 7.38], [8.22, 8.73, 3.24], [7.77, 4.19, 7.15], [0.79, 2.06, 4.58], [10.42, 7.31, 1.27]]}}, "density": {"method": "The volume that VASP's r²SCAN+rVV10 gave after the learned potential's quench.", "known_error": "It was 4% from the measured density (root mean square) in 45 oxide glasses and dense films.", "g_per_cm3": 5.47}, "thermal_conductivity": {"method": "Calculated by the harmonic theory of Allen and Feldman, in r²SCAN+rVV10 without spin, by our plane-wave PAW DFT code. That relaxed the cell's atoms again at its volume, to 0.003 eV/Å, and found its force constants by perturbation theory, at 500 eV and Γ. They were interpolated to 4×4×4 wavevectors, with the long-ranged forces of the Born charges. A mode's diffusivity sums its couplings to the others by the heat flux, and we gave that sum's delta function a Gaussian's standard deviation of 1.1 meV, which is four spacings of the lower half of the modes. The modes have Bose–Einstein statistics, and the structure is frozen at every temperature. Anharmonicity, the long free paths of sound waves, any electrons' heat and a film's interfaces are left out.", "known_error": "It usually reads low, and it failed its check on films. For about 55 bulk oxide glasses at room temperature, it gave a median 0.8 of the measured value, and 0.65 to 1.1 for eight in ten. About a quarter of those were measured as diffusivities, which we multiplied by our own heat capacities. For 19 oxide and nitride films the median was 0.8 too, but that range was 0.5 to 1.6, and it predicted the changes between one laboratory's films no better than assuming none. In–Zn and In–Ga–Zn oxides read 0.45 to 0.75, and no oxide of Hf or Zr could be checked. Other temperatures are nearly unchecked, and the cold values can be much lower still, as Si₃N₄'s was at 100 K.", "at_300_k_w_per_m_k": 0.773, "along_x_y_and_z_at_300_k_w_per_m_k": [0.788, 0.757, 0.776], "by_temperature_w_per_m_k": {"100 K": 0.447, "150 K": 0.581, "200 K": 0.669, "250 K": 0.731, "300 K": 0.773, "400 K": 0.826, "500 K": 0.855, "600 K": 0.872}}, "dielectric_response": {"method": "Perturbation theory in r²SCAN+rVV10 by our DFT code, on a shifted 2×2×2 mesh, with the ions' part from the harmonic modes at Γ. One soft mode can dominate that part in a cell.", "known_error": "These weren't themselves checked against measurements. In 356 oxide cells both constants were a median 2% above those of a method in VASP, whose static constant erred by about 25% against measured oxides. That one was 1.6 to 1.8 times too high for five of nine films with much La or Zr, and only 0.4 to 0.6 of the four highest measured constants, those of Nb₂O₅, SrTa₂O₆, LaLuO₃ and a bismuth borate.", "electronic_dielectric_constant": 3.82, "static_dielectric_constant": 14.1, "mean_born_charges_e": {"Al": 2.73, "Ga": 2.87, "In": 3.21, "O": -2.01, "Zn": 2.13}}, "run_times": ["r²SCAN+rVV10 relaxation, perturbation theory with a field and Allen–Feldman sums in our DFT code (98 atoms): 506 s on 16 vCPUs (AMD EPYC)."]}